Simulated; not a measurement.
{"formula": "InGa2MoO6", "space_group": "C2/c", "property": "Bader charges", "method": {"name": "r²SCAN+U (U = 2.7 eV on Mo), with Bader's analysis of the density", "program": "our DFT code", "known_error": "In our tests on over 100 crystals, our DFT code's and VASP's mean charges of an element differed by 0.01 e in the median, and by about 0.3 e at most, in perchlorates, where our DFT code's match a calculation with all the electrons."}, "notes": ["A Bader charge is not an oxidation state: in a salt it's usually smaller, and in an alloy it also counts how the atoms share the space.", "Our own script averages the atoms' charges, and gives any maximum of the density on a bond between two like atoms of a non-metal or metalloid to those atoms.", "The remaining notes are on the crystal's structure and ground state.", "The gap in r²SCAN+U may be too narrow, but a U on Mo or W can also open a gap in a crystal that is really a metal.", "r²SCAN+U can choose the wrong magnetic order, or give one to a crystal that really has none."], "structure": {"cell": {"a": 9.703, "b": 9.253, "c": 5.492, "beta": 99.87}, "sites": [["In", "4e", 0, 0.0945, 0.25], ["Ga", "8f", 0.1888, 0.4103, 0.3001], ["Mo", "4e", 0, 0.7248, 0.25], ["O", "8f", 0.1147, 0.093, 0.6302], ["O", "8f", 0.1163, 0.258, 0.1121], ["O", "8f", 0.1373, 0.4258, 0.6109]], "relaxed_in": "r²SCAN+U (U = 2.7 eV on Mo)", "starting_structure": "a calculated one from the Alexandria database"}, "values": {"mean_charges_e": {"In": 1.97, "Ga": 1.94, "Mo": 2.01, "O": -1.31}, "mean_basin_volumes_Å3": {"In": 11.4, "Ga": 8.8, "Mo": 12.6, "O": 13.3}}, "ground_state": {"method": "r²SCAN+U", "program": "our DFT code", "energy_above_hull_meV_per_atom": 17, "magnetic_order": "antiferromagnetic"}, "run_times": {"this_property": ["Our DFT code, r²SCAN+U single point with Bader charges (20 atoms, 180 k-points, spin-polarised): 51 s on 16 vCPUs (AMD EPYC)."]}}